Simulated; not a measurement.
{"formula": "Y2Co3Ru", "space_group": "R-3m", "property": "plasma frequency and Fermi velocity", "method": {"name": "r²SCAN", "program": "The DFT code and BoltzTraP2 26.3.1", "known_error": "In our tests on 28 metals, its plasma frequencies missed the measured ones by 13% in the median and were mostly too high, most of all in the magnets Fe and FeSn, at 1.7 and 2.6 times the measured."}, "notes": ["BoltzTraP2 interpolated the bands from 231 irreducible k-points. The sums over the Fermi surface are at 300 K, without spin–orbit coupling. The plasma frequency is Drude's, unscreened. All electrons are taken to have one mean free path λ, which isn't calculated. Correlations that make electrons heavier are left out.", "These are the figures of the magnetic order that is given, and can change much with that order.", "The remaining notes are on the crystal's structure and ground state.", "r²SCAN puts the magnetic metals Cr, Fe and Co too low in energy beside many of their compounds, so one that has been made can seem unstable, most of all where that element is among its competing phases.", "r²SCAN can give a metal moments that are too large, or that the real one lacks, and can choose the wrong order."], "caution": "The crystal's structure or ground state is in some doubt; see the notes after the results.", "values": {"plasma_frequency_eV": 3.38, "rms_fermi_velocity_1e5_m_per_s": 3.81, "resistivity_times_mean_free_path_1e-16_ohm_m2": 17.8, "lowest_plasma_frequency_eV": 3.12, "highest_plasma_frequency_eV": 3.84, "resistivity_times_mean_free_path_along_best_axis_1e-16_ohm_m2": 14.4, "resistivity_times_mean_free_path_along_worst_axis_1e-16_ohm_m2": 20.2, "spin_polarisation_of_current_percent": 9}, "structure": {"cell": {"a": 5.202, "c": 12.482}, "sites": [["Y", "6c", 0, 0, 0.3732], ["Co", "9d", 0.5, 0, 0.5], ["Ru", "3a", 0, 0, 0]], "relaxed_in": "r²SCAN", "starting_structure": "a calculated one from the Alexandria database"}, "ground_state": {"method": "r²SCAN", "program": "dft", "energy_above_hull_meV_per_atom": 22, "magnetic_order": "ferromagnetic"}, "notes_on_the_results": {"notes": ["The plasma frequency is 3.12 eV in the ab plane and 3.84 along c, with a root mean square of 3.38.", "The resistivity times λ is 20.2 × 10⁻¹⁶ Ω m² in the ab plane and 14.4 along c, with a harmonic mean of 17.8.", "The mean plasma frequency is 2.49 eV for the majority spin and 2.28 eV for the minority spin, which add in squares. In these sums the two spins have 0.17 and 0.32 states per eV and atom, with root-mean-square velocities of 4.80 and 3.17 × 10⁵ m/s. With one relaxation time, the current's spin polarisation is 9%, in favour of the majority spin.", "The remaining notes are on the crystal's structure and ground state.", "The search of magnetic orders also led to another form, with space group C2/m and 16.33 Å³ per atom, which is 4 meV per atom lower.", "The ground state leaves out spin–orbit coupling, which is strong on Ru, and can change or remove the moments, and with them the order and any gap."]}, "run_times": {"this_property": ["r²SCAN single point with band energies, 3 runs (6 atoms, 1,024 k-points, spin-polarised): from 11 s (bands at 85 k-points) to 18 s (bands at 320 k-points) on 16 vCPUs (AMD EPYC), summing to 44 s.", "BoltzTraP2, band interpolation and Boltzmann transport, 2 runs (6 atoms): 8 s (14 bands, 85 irreducible k-points) and 9 s (17 bands, 231 irreducible k-points) on 4 vCPUs (Intel Xeon).", "Together these used 13 vCPU-minutes."]}}